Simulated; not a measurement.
{"formula": "LaRuBN", "space_group": "P4/nmm", "property": "optical response and colour of a metal", "method": {"name": "r²SCAN", "program": "dft", "known_error": "In our tests on 21 metals, its reflectance near 633 nm missed the measured one by 4 percentage points in the median, but by 19 to 28 in copper, TiN and AuAl₂, and in an earlier test by 38 in VN."}, "notes": ["The spectrum is that of independent particles, without local fields or spin–orbit coupling. The free electrons' damping isn't calculated, but taken as 0.1 eV. The transitions between bands are smeared by 0.1 eV, and their lifetimes, which would smooth peaks and dips, are left out.", "A reflectance is a flat surface's at normal incidence, and the colour is that of its mirror reflection in daylight. They and ε are means over polarisations. The film is free-standing and has that mean ε, and the sunlight is AM1.5G. The sphere is far smaller than the wavelength, and a value for a range is a mean over photon energy.", "These are the figures of the magnetic order that is given, and can change much with that order. The plasma energy and colour can be far off if the moments are false. r²SCAN misplaces the f levels of La, so the transitions from or to them are unreliable.", "The lowest plasmon is taken as the first energy at which ε₁ rises through zero with an ε₂ under 2, or under 5 if that zero is sharp. The strongest peak of energy loss can lie far higher. Over 8 eV ε₁ often grazes zero, so the plasmon can be many eV wide, and another zero could have counted. Its energy hasn't been tested against measurement."], "caution": "The crystal's structure or ground state is in some doubt; see the notes after the results.", "structure": {"origin_choice": 2, "cell": {"a": 3.774, "c": 7.87}, "sites": [["La", "2c", 0.25, 0.25, 0.3297], ["Ru", "2a", 0.75, 0.25, 0], ["B", "2c", 0.25, 0.25, 0.8407], ["N", "2c", 0.25, 0.25, 0.6534]], "relaxed_in": "r²SCAN", "starting_structure": "a calculated one, made by putting other elements into a structure from the Materials Project or the Crystallography Open Database and relaxing it with the learned potential PET-OMat"}, "values": {"unscreened_plasma_energy_of_free_electrons_eV": 4.7, "least_unscreened_plasma_energy_over_polarisations_eV": 1.77, "polarisation_of_plasmon_and_onset": "across c", "lowest_plasmon_eV": 13.01, "interband_onset_eV": null, "reflectance_percent": {"450 nm": 42, "550 nm": 48, "633 nm": 58, "650 nm": 59}, "permittivity_at_633_nm": {"ε1": 0.81, "ε2": 12}, "interband_ε2": {"0.5 eV": 35, "0.75 eV": 29, "1 eV": 19, "1.25 eV": 12, "1.5 eV": 11, "2 eV": 12, "3 eV": 12, "5 eV": 6.0}, "colour_CIELAB": {"L*": 75, "a*": 7, "b*": 8, "C*": 11}, "sunlight_absorbed_by_an_opaque_piece_percent": 42, "daylight_through_a_10_nm_film_percent": 38, "width_of_hyperbolic_range_eV": 0.79, "absorption_of_a_small_sphere_in_water_um2_per_um3": {"400 to 700 nm": 25, "700 to 1350 nm": 5.0}, "mean_interband_ε2_from_800_to_2500_nm": 20}, "ground_state": {"method": "r²SCAN", "program": "dft", "energy_above_hull_meV_per_atom": 15, "magnetic_order": "antiferromagnetic", "kind_of_order_is_decided_in_this_method": false}, "notes_on_the_results": {"notes": ["The free electrons' plasma energy is 4.70 eV (5.6 across c and 1.8 along c). The plasmon is given for light polarised across c, where the crystal conducts best. That polarisation's ε₁ first rises through zero at 2.89 eV, but with an ε₂ of 6.0 that is too damped to count as a plasmon. The lowest zero that is sharp, or has little loss, is the plasmon at 13.01 eV.", "For light polarised across c, the ε₂ of the transitions between bands is already over 1 at 0.3 eV, the lowest energy that is looked at, so no onset is given. A clear window, in which it stays under 1 just above the plasmon, is looked for only where the plasmon lies under 5 eV.", "At 633 nm, by axis, ε is −6.7 + 7.4i across c and 16 + 22i along c. Depending on the polarisation, it reflects 62% across c and 50% along c, a contrast of 12 points.", "Between 0.5 and 5 eV, a small sphere of it in water absorbs with its most prominent peak at 2.29 eV, where its cross-section for each volume is 30 μm² per μm³ and ε is −2.6 + 5.8i for the polarisation that absorbs most. By 5 eV that cross-section has risen further, to 53. The sphere's plasmon needs ε₁ near −3.5 and a small ε₂.", "From 1.01 eV to 1.80 eV the crystal is hyperbolic: ε₁ is negative for one polarisation and positive for another, and in both larger in size than ε₂. The loss matters least at 1.31 eV, where ε is −19 + 13i across c and 16 + 11i along c. Its lower end is set by the positive ε₁, and just beyond it ε is 13 + 13i along c. Its upper end is set by the positive ε₁, and just beyond it ε is 19 + 19i along c.", "The remaining notes are on the crystal's structure and ground state.", "The magnetic order is undecided, since the lowest states are too close to rank with confidence. Only some starts reach its moments, and DFT often gives such a metal moments that the real one lacks, so this one's may not be real."]}, "run_times": {"this_property": ["r²SCAN single point with independent-particle optics (16 atoms, 392 k-points, 210 bands, k·p interpolation between the k-points, spin-polarised): 2.5 min on 16 vCPUs (AMD EPYC)."]}}